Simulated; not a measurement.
{"material": "amorphous SiO₂/largely crystalline HfO₂ with an oxide layer of 75% Ba and 25% Rb", "family": "dipole layers between amorphous silica and largely crystalline hafnia", "design": {"dopant": "Ba", "codopant": "Rb", "share": 25}, "added_cations_1e14_per_cm2": {"Ba": 5.44, "Rb": 1.81}, "method": "Learned potentials made this structure. NEP89 quenched the two films, and PET-MAD relaxed them, and then, with every mass set to 25 u, melted the middle of the stack at 5000 K, held it at 3200 K for 4.5 ps, cooled it to 1400 K in 9 ps and then to 100 K, and relaxed it. r²SCAN at 500 eV (PAW, Γ point, dipole correction) then relaxed it for up to 12 steps, towards 0.12 eV/Å. Atoms tagged 0 stayed where the potentials put them, and those tagged 2 moved as one body. The undoped stacks' and crystalline oxides' values were calculated beforehand in the DFT code, with the same PAW files. A threshold shift is the vacuum step of a blank, which is the same stack with a layer of HfO₂, less this stack's.", "check_against_measurements": "This method missed its check: for six elements, differences between mean shifts were 0.32 V off, where 0.25 was allowed and predicting no change gives 0.44. That supports a large change's direction, and not its size. The other quantities are unchecked. No measured shift was compared for Ba. No measured shift was compared for Rb.", "limits": "There is no silicon channel, gate metal or fixed charge, and the layer was put at the interface by hand. The potentials have no explicit long-range electrostatics. PET-MAD's energies favour large dipoles more than r²SCAN's do, so it probably exaggerates differences between layers. The slab's free faces can set its gap. The melt's height is fixed by an assumed volume for each oxide, which the added thickness mostly repeats.", "note": "This is one small glass. Its step scatters from glass to glass by 0.6 to 1.2 V, depending on the layer, so only the mean of many is a prediction. A state's shares are as the DFT code divides it among the atoms, and another division would give other shares.", "zero_of_the_shifts": "The blank only adds HfO₂ to HfO₂, which should shift nothing, yet its vacuum step lies 0.26 ± 0.05 V from that of the stack with no layer, for an unknown cause. So the zero of these shifts is unsure by about that much, and those from the blank were mostly more negative than the measured ones.", "threshold_shift_of_all_cells_V": {"mean": -1.419, "standard_error": 0.091, "cells": 123, "mean_from_the_stack_with_no_layer": -1.155}, "r2SCAN": {"vacuum_step_hafnia_less_silica_eV": -0.161, "slab_gap_eV": 4.003, "highest_filled_state_shares": {"O": 0.93, "Si": 0.02, "Hf": 0.02, "Rb": 0.01, "Ba": 0.02}, "lowest_empty_state_shares": {"O": 0.63, "Si": 0.16, "Hf": 0.04, "Rb": 0.06, "Ba": 0.11}, "threshold_shift_V": -0.984, "largest_force_left_eV_per_angstrom": 0.103, "dopants": {"Ba": {"effective_coordination_number": 5.14, "oxygen_bond_angstrom": 2.681, "share_of_its_oxygens_on_Si": 0.48, "share_of_its_oxygens_on_Hf": 0.57}, "Rb": {"effective_coordination_number": 5.96, "oxygen_bond_angstrom": 2.945, "share_of_its_oxygens_on_Si": 0.77, "share_of_its_oxygens_on_Hf": 0.23}}, "Si_O_Si_bridges": 43, "oxygens_on_one_Si": 10, "O_O_bonds": 0}, "structure_from_the_learned_potentials": {"cell_angstrom": [10.5, 10.5, 30.0], "elements": "O O O O O O O O O Si O O Si Si O Si Si Si O O O O O O O Si O O O O O Si O O O O O O O O O O Si Si Si O Si O O O Si O O O Si Si O O Si Si Si O Si O Si Si O O Si O Si Si O Hf O O Hf Hf Hf O O Hf Hf O O O O Hf O O O O Hf Hf Hf Hf Hf O O O O Hf Hf O O O Hf O Hf O O O Hf Hf O O Hf O O Hf O Hf O O O Hf Hf O O O O O O Hf O O O O O O O O O O O Rb O O Ba Ba O Rb O Ba O Ba Ba O Ba", "tags": "011011101101010001010010001001110010000111001101111111010001000001001111211122121221111211221111112221122222122211212222221212211111221222121111111111111111111", "positions_angstrom": [[2.528, 2.356, 8.023], [2.732, 7.928, 11.122], [6.894, 2.1, 10.662], [9.384, 2.866, 5.75], [8.91, 0.286, 10.82], [8.969, 2.539, 12.281], [0.625, 6.812, 12.956], [5.701, 1.542, 8.408], [4.182, 1.888, 10.528], [2.17, 8.731, 9.871], [9.777, 0.232, 6.019], [8.192, 3.061, 14.848], [1.121, 2.605, 8.797], [9.765, 6.156, 13.474], [4.651, 5.591, 5.48], [5.046, 5.304, 8.634], [5.757, 1.38, 6.795], [9.662, 9.557, 10.061], [10.267, 6.33, 7.835], [0.132, 2.165, 14.48], [6.161, 8.542, 8.137], [0.676, 4.146, 8.64], [5.098, 6.991, 12.919], [8.3, 8.687, 6.468], [2.06, 7.514, 8.621], [2.782, 2.344, 6.404], [2.962, 10.162, 9.583], [6.246, 7.569, 5.694], [6.214, 5.723, 7.602], [7.156, 6.674, 10.01], [0.728, 9.393, 10.303], [9.436, 3.023, 13.824], [2.756, 3.814, 5.716], [6.211, 10.37, 6.321], [7.212, 0.798, 12.883], [10.495, 1.789, 7.955], [9.468, 9.701, 8.474], [2.093, 6.323, 6.311], [4.251, 1.66, 6.182], [5.748, 8.659, 10.882], [1.528, 2.019, 10.25], [9.082, 8.156, 10.596], [6.706, 8.83, 6.641], [8.045, 3.649, 6.336], [5.771, 8.387, 12.504], [2.596, 0.45, 12.157], [3.29, 5.213, 6.299], [5.946, 5.499, 15.069], [8.522, 6.272, 12.363], [4.734, 6.651, 9.48], [2.807, 0.944, 10.684], [5.428, 4.007, 9.564], [5.142, 9.672, 13.38], [10.074, 4.531, 13.548], [1.117, 7.121, 7.349], [6.726, 10.087, 13.847], [1.428, 1.684, 5.755], [7.371, 4.934, 5.508], [9.78, 4.975, 8.602], [8.03, 1.393, 11.623], [6.162, 5.963, 5.997], [6.855, 2.518, 6.36], [9.676, 9.382, 6.903], [8.59, 4.231, 7.776], [10.389, 1.69, 6.323], [5.979, 7.727, 9.571], [3.717, 4.89, 7.829], [0.492, 8.458, 6.658], [4.667, 6.1, 14.342], [9.413, 5.434, 10.103], [5.531, 2.357, 9.785], [8.571, 6.66, 10.798], [3.565, 9.16, 24.52], [3.483, 9.57, 19.137], [8.906, 3.08, 18.864], [4.32, 8.504, 17.66], [1.816, 2.76, 24.09], [1.816, 8.008, 24.087], [0.152, 4.216, 19.075], [7.068, 6.719, 24.456], [3.526, 2.839, 20.596], [3.565, 5.344, 22.989], [5.316, 8.008, 24.088], [0.165, 2.82, 20.659], [3.54, 4.748, 17.029], [4.92, 6.04, 18.682], [7.057, 5.584, 20.859], [0.069, 0.095, 22.989], [1.829, 0.325, 18.79], [3.688, 8.088, 20.512], [0.064, 3.91, 24.513], [5.315, 9.475, 22.7], [1.842, 1.732, 20.368], [5.213, 1.64, 20.242], [5.368, 6.853, 20.433], [10.087, 6.826, 16.756], [3.644, 4.3, 19.079], [6.975, 8.074, 20.133], [0.067, 6.721, 24.456], [3.567, 1.47, 24.462], [1.816, 4.224, 22.698], [0.174, 9.548, 19.023], [3.271, 6.796, 17.182], [8.818, 9.479, 22.696], [1.818, 1.497, 22.508], [8.819, 6.75, 22.502], [8.816, 2.758, 24.083], [0.067, 9.162, 24.514], [8.975, 1.613, 20.287], [7.063, 3.908, 24.509], [5.313, 1.496, 22.502], [7.067, 1.469, 24.453], [8.614, 6.873, 20.343], [1.798, 6.958, 20.372], [5.316, 6.747, 22.504], [9.932, 8.803, 17.288], [5.314, 2.758, 24.083], [8.815, 4.227, 22.695], [8.822, 1.499, 22.5], [0.065, 5.344, 22.988], [1.818, 6.746, 22.504], [7.066, 0.092, 22.987], [8.677, 6.549, 18.377], [3.566, 3.911, 24.515], [0.123, 0.291, 20.827], [7.065, 5.344, 22.988], [3.566, 0.093, 22.993], [10.372, 8.064, 20.341], [3.546, 0.324, 20.855], [9.288, 6.657, 14.951], [3.565, 5.542, 20.863], [1.829, 3.107, 18.711], [1.819, 9.472, 22.696], [8.817, 8.011, 24.084], [5.348, 3.13, 18.845], [3.566, 6.719, 24.46], [0.066, 1.469, 24.459], [5.314, 4.225, 22.693], [1.871, 8.257, 18.739], [7.066, 9.16, 24.513], [7.078, 0.996, 20.75], [10.494, 5.557, 20.698], [7.271, 8.684, 13.135], [9.037, 0.272, 18.79], [1.929, 5.693, 18.866], [6.484, 4.146, 12.778], [6.976, 10.39, 15.379], [10.298, 4.819, 17.162], [1.694, 4.197, 15.353], [9.212, 1.225, 16.347], [1.482, 6.881, 16.279], [4.599, 1.554, 16.281], [3.629, 5.03, 13.671], [2.292, 8.899, 13.477], [5.059, 0.331, 18.733], [2.374, 5.512, 11.46], [7.028, 4.631, 17.203], [3.897, 7.18, 15.286], [6.924, 9.087, 17.741]]}, "structure_after_r2SCAN": {"cell_angstrom": [10.5, 10.5, 30.0], "elements": "O O O O O O O O O Si O O Si Si O Si Si Si O O O O O O O Si O O O O O Si O O O O O O O O O O Si Si Si O Si O O O Si O O O Si Si O O Si Si Si O Si O Si Si O O Si O Si Si O Hf O O Hf Hf Hf O O Hf Hf O O O O Hf O O O O Hf Hf Hf Hf Hf O O O O Hf Hf O O O Hf O Hf O O O Hf Hf O O Hf O O Hf O Hf O O O Hf Hf O O O O O O Hf O O O O O O O O O O O Rb O O Ba Ba O Rb O Ba O Ba Ba O Ba", "tags": "011011101101010001010010001001110010000111001101111111010001000001001111211122121221111211221111112221122222122211212222221212211111221222121111111111111111111", "positions_angstrom": [[2.528, 2.356, 8.023], [2.745, 7.929, 11.12], [6.872, 2.102, 10.578], [9.384, 2.866, 5.75], [8.922, 0.303, 10.778], [8.91, 2.606, 12.112], [0.395, 6.93, 12.734], [5.701, 1.542, 8.408], [4.157, 1.872, 10.525], [2.162, 8.725, 9.884], [9.777, 0.232, 6.019], [8.047, 3.178, 14.619], [1.121, 2.605, 8.797], [9.604, 6.21, 13.325], [4.651, 5.591, 5.48], [5.046, 5.304, 8.634], [5.757, 1.38, 6.795], [9.639, 9.543, 10.057], [10.267, 6.33, 7.835], [-0.011, 2.213, 14.3], [6.161, 8.542, 8.137], [0.676, 4.146, 8.64], [5.099, 6.926, 12.745], [8.3, 8.687, 6.468], [2.06, 7.514, 8.621], [2.782, 2.344, 6.404], [2.903, 10.175, 9.57], [6.246, 7.569, 5.694], [6.214, 5.723, 7.602], [7.132, 6.626, 9.888], [0.694, 9.316, 10.324], [9.324, 3.109, 13.651], [2.756, 3.814, 5.716], [6.211, 10.37, 6.321], [7.168, 0.798, 12.76], [10.495, 1.789, 7.955], [9.468, 9.701, 8.474], [2.093, 6.323, 6.311], [4.251, 1.66, 6.182], [5.785, 8.666, 10.823], [1.509, 2.033, 10.248], [8.973, 8.176, 10.565], [6.706, 8.83, 6.641], [8.045, 3.649, 6.336], [5.715, 8.362, 12.436], [2.509, 0.468, 12.144], [3.29, 5.213, 6.299], [5.711, 5.313, 14.825], [8.325, 6.264, 12.267], [4.705, 6.657, 9.452], [2.77, 0.948, 10.683], [5.404, 4.0, 9.551], [5.032, 9.674, 13.215], [9.999, 4.605, 13.385], [1.117, 7.121, 7.349], [6.577, 10.138, 13.72], [1.428, 1.684, 5.755], [7.371, 4.934, 5.508], [9.78, 4.975, 8.602], [8.002, 1.408, 11.529], [6.162, 5.963, 5.997], [6.855, 2.518, 6.36], [9.676, 9.382, 6.903], [8.59, 4.231, 7.776], [10.389, 1.69, 6.323], [5.96, 7.712, 9.539], [3.717, 4.89, 7.829], [0.492, 8.458, 6.658], [4.508, 6.045, 14.094], [9.424, 5.455, 10.095], [5.488, 2.354, 9.766], [8.504, 6.664, 10.726], [3.368, 9.28, 24.15], [3.284, 9.702, 18.75], [8.744, 3.132, 18.483], [4.121, 8.621, 17.293], [1.619, 2.88, 23.72], [1.62, 8.129, 23.718], [-0.013, 4.309, 18.76], [6.871, 6.84, 24.086], [3.335, 2.951, 20.251], [3.368, 5.465, 22.619], [5.119, 8.128, 23.718], [-0.023, 2.93, 20.314], [3.392, 4.826, 16.722], [4.743, 6.168, 18.33], [6.869, 5.708, 20.478], [-0.127, 0.215, 22.619], [1.62, 0.441, 18.407], [3.501, 8.219, 20.13], [-0.133, 4.03, 24.143], [5.118, 9.595, 22.33], [1.654, 1.837, 20.006], [5.021, 1.743, 19.89], [5.174, 6.986, 20.085], [9.97, 6.96, 16.493], [3.482, 4.402, 18.76], [6.778, 8.213, 19.819], [-0.13, 6.841, 24.086], [3.37, 1.59, 24.092], [1.62, 4.344, 22.328], [-0.01, 9.658, 18.679], [3.119, 6.882, 16.878], [8.621, 9.599, 22.326], [1.621, 1.618, 22.138], [8.622, 6.87, 22.132], [8.619, 2.878, 23.713], [-0.13, 9.282, 24.144], [8.778, 1.699, 19.938], [6.866, 4.029, 24.139], [5.116, 1.616, 22.132], [6.87, 1.589, 24.083], [8.413, 7.017, 20.01], [1.612, 7.079, 20.019], [5.119, 6.867, 22.134], [9.805, 8.966, 16.896], [5.117, 2.879, 23.713], [8.618, 4.347, 22.325], [8.625, 1.619, 22.13], [-0.131, 5.464, 22.618], [1.622, 6.866, 22.135], [6.869, 0.212, 22.617], [8.488, 6.738, 18.036], [3.369, 4.032, 24.146], [-0.056, 0.409, 20.457], [6.868, 5.464, 22.618], [3.369, 0.214, 22.624], [10.185, 8.181, 19.992], [3.342, 0.435, 20.475], [9.075, 6.731, 14.762], [3.386, 5.665, 20.5], [1.655, 3.214, 18.354], [1.622, 9.593, 22.326], [8.62, 8.131, 23.714], [5.204, 3.26, 18.541], [3.369, 6.839, 24.09], [-0.13, 1.59, 24.09], [5.117, 4.345, 22.324], [1.673, 8.361, 18.383], [6.87, 9.28, 24.143], [6.88, 1.098, 20.395], [10.299, 5.676, 20.335], [7.176, 8.698, 13.149], [8.797, 0.31, 18.492], [1.749, 5.801, 18.521], [6.374, 4.187, 12.514], [6.749, 10.56, 15.232], [10.115, 4.943, 16.872], [1.553, 4.161, 15.186], [9.011, 1.276, 16.116], [1.346, 6.974, 15.908], [4.692, 2.002, 15.954], [3.395, 5.073, 13.404], [2.143, 8.862, 13.473], [4.853, 0.468, 18.353], [2.075, 5.523, 11.307], [6.97, 4.73, 16.958], [3.816, 7.2, 15.006], [6.715, 9.127, 17.412]]}, "run_times": ["melt and quench of 2 cells with the learned potential PET-MAD, 64 runs (159 atoms): 1,761 to 6,635 s each on 4 vCPUs (AMD EPYC, Intel Xeon).", "r²SCAN relaxation, 123 runs (159 atoms): 126 to 4,817 s each on 16 vCPUs (AMD EPYC, Intel Xeon).", "HSE06 single point, 4 runs (159 atoms): 655 to 1,001 s each on 16 vCPUs (Intel Xeon)."]}